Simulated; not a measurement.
{"formula": "La8IrGe2", "space_group": "C2/m", "property": "Bader charges", "method": {"name": "r²SCAN, with Bader's analysis of the density", "program": "our DFT code", "known_error": "In our tests on over 100 crystals, our DFT code's and VASP's mean charges of an element differed by 0.01 e in the median, and by about 0.3 e at most, in perchlorates, where our DFT code's match a calculation with all the electrons."}, "notes": ["Sites are numbered by element in the order of the structure's list, and are given only where an element's atoms differ by 0.05 e or more.", "A Bader charge is not an oxidation state: in a salt it's usually smaller, and in an alloy it also counts how the atoms share the space.", "Our own script averages the atoms' charges, and gives any maximum of the density on a bond between two like atoms of a non-metal or metalloid to those atoms.", "The values leave out spin–orbit coupling."], "caution": "Some of these results are doubtful; see the notes after them.", "values": {"mean_charges_e": null}, "structure": {"cell": {"a": 18.943, "b": 4.369, "c": 8.804, "beta": 96.18}, "sites": [["La", "4i", 0.0963, 0, 0.5334], ["La", "4i", 0.1578, 0, -0.0014], ["La", "4i", 0.2839, 0, 0.6463], ["La", "4i", 0.5026, 0, 0.208], ["Ir", "2a", 0, 0, 0], ["Ge", "4i", 0.3211, 0, 0.2581]], "relaxed_in": "r²SCAN", "starting_structure": "a calculated one from the Alexandria database"}, "ground_state": {"method": "r²SCAN", "program": "our DFT code", "energy_above_hull_meV_per_atom": 83, "magnetic_order": "antiferromagnetic", "kind_of_order_is_decided_in_this_method": false}, "notes_on_the_results": {"notes": ["A run for this analysis departs from the ground state's: a moment differs by 0.36 μB. So one of the two isn't converged, or they are in different states. For that reason its figures, which follow, don't count as the crystal's values.", "Bader charges, in e, as each element's mean: La +0.75, Ir −2.17 and Ge −1.90.", "Where an element's atoms differ, their charges by site are: La1 +0.41, La2 +1.17, La3 +0.47 and La4 +0.94.", "The atoms' regions have mean volumes, in Å³, of: La 32.0, Ir 36.1 and Ge 35.0.", "The remaining notes are on the crystal's structure and ground state.", "The magnetic order is undecided, since the lowest states are too close to rank with confidence. DFT often gives a metal weak moments that the real one lacks, so this one's may not be real."]}, "run_times": {"this_property": ["Our DFT code, r²SCAN single point with Bader charges (11 atoms, 270 k-points, spin-polarised): 22 min on 16 vCPUs (Intel Xeon)."]}}